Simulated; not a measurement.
{"formula": "LaMn3Cr4O12", "space_group": "Im-3", "property": "Raman spectrum", "method": {"name": "harmonic modes at Γ, from force constants by displacements in r²SCAN+U, and Raman tensors by perturbation theory in PBEsol, with Placzek's formula for a powder's areas at 532 nm and 300 K, off resonance", "program": "The DFT code, with our own scripts for the modes, their symmetries and their areas", "known_error": "In our tests on 11 magnets with a gap, ten of them with a U, half of 62 measured Raman lines were met within 1.2%, and nine in ten within 3.8%."}, "notes": ["Strongest means of largest area. Widths aren't calculated, and a narrow line may stand taller.", "At third order the DFT code takes a magnet only in a GGA without a U, whose gap is usually far too narrow, and the response may then be several times too large. So the lines' areas, the permittivity and any longitudinal frequency are unsettled, and nothing that rests on them counts as a value.", "Only a few kinds of bond are examined in naming a mode's motion, so it may also stretch others.", "The magnetic order has less symmetry than the atoms, and the modes are averaged over its domains, so any splitting that it causes is left out.", "Scattering by magnons is left out.", "The remaining notes are on the crystal's structure and ground state.", "In our tests on oxides, the gap in r²SCAN with a U missed measured ones by 0.5 eV on average, and was about as often too wide as too narrow.", "r²SCAN+U can choose the wrong magnetic order, or give one to a crystal that really has none."], "caution": "Some of these results are doubtful; see the notes after them.", "values": {"lines_allowed_by_symmetry": 8, "strongest_line_cm-1": null, "strongest_line_percent_of_area": null, "strongest_line_efficiency_1e-9_per_cm_per_sr": null, "total_efficiency_1e-9_per_cm_per_sr": null, "lines": [{"frequency_cm-1": 239, "symmetry": "Tg", "area_percent_of_strongest": null, "kinetic_energy_and_motion": "O 100%"}, {"frequency_cm-1": 341, "symmetry": "Eg", "area_percent_of_strongest": null, "kinetic_energy_and_motion": "O 100%"}, {"frequency_cm-1": 461, "symmetry": "Ag", "area_percent_of_strongest": null, "kinetic_energy_and_motion": "O 100%"}, {"frequency_cm-1": 500, "symmetry": "Tg", "area_percent_of_strongest": null, "kinetic_energy_and_motion": "O 100%; stretches Mn–O"}, {"frequency_cm-1": 551, "symmetry": "Ag", "area_percent_of_strongest": null, "kinetic_energy_and_motion": "O 100%; stretches Mn–O"}, {"frequency_cm-1": 558, "symmetry": "Tg", "area_percent_of_strongest": null, "kinetic_energy_and_motion": "O 100%; stretches Cr–O"}, {"frequency_cm-1": 609, "symmetry": "Eg", "area_percent_of_strongest": null, "kinetic_energy_and_motion": "O 100%; stretches Mn–O"}, {"frequency_cm-1": 659, "symmetry": "Tg", "area_percent_of_strongest": null, "kinetic_energy_and_motion": "O 100%; stretches Cr–O"}], "optical_modes_by_where_symmetry_allows_them": {"Raman": "2Ag + 2Eg + 4Tg", "infrared": "11Tu", "neither Raman nor infrared": "2Au + 2Eu"}, "mean_electronic_permittivity_in_PBEsol": null}, "structure": {"cell": {"a": 7.409}, "sites": [["La", "2a", 0, 0, 0], ["Mn", "6b", 0, 0.5, 0.5], ["Cr", "8c", 0.25, 0.25, 0.25], ["O", "24g", 0, 0.1772, 0.3098]], "relaxed_in": "r²SCAN+U (U = 1.7 eV on Mn and 1 eV on Cr)", "starting_structure": "a calculated one from the Materials Project"}, "ground_state": {"method": "r²SCAN+U", "program": "dft", "energy_above_hull_meV_per_atom": 0, "magnetic_order": "antiferromagnetic"}, "notes_on_the_results": {"notes": ["Those differ slightly, which adds to the error of any difference between the runs, and can by itself fail a check.", "By the unsettled areas, the line of largest area, at 551 cm⁻¹ and of symmetry Ag, has an efficiency of 27155 × 10⁻⁹ per cm and steradian, and 82% of the area of all the lines. Together, they have 33289 × 10⁻⁹ per cm and steradian.", "In the vibration at 551 cm⁻¹, with the largest move of an atom taken as 0.1 Å, the first-order changes of length include +0.10 Å for Mn–O (1.93 Å long), −0.03 Å for Cr–O (1.98 Å long) and −0.05 Å for La–O (2.64 Å long).", "With a least direct gap of only 1.05 eV in PBEsol, the Raman strengths are rough, and in our test a gap of 1.2 eV gave ZnO the wrong strongest line. They grow fast as a gap narrows, so any error in the gap shows in them, and a laser of 2.33 eV that is near the real gap, or above it, gives other strengths, by resonance.", "A separate calculation of its harmonic spectrum, by frozen waves, found no imaginary mode at its own wavevectors."]}, "run_times": {"this_property": ["r²SCAN+U finite-difference Γ-point phonons with their ground state (40 atoms, 54 k-points, spin-polarised): 13 min on 16 vCPUs (Intel Xeon).", "PBEsol single point (40 atoms, 3×3×3 k-mesh, spin-polarised): 12 s on 4 vCPUs (Intel Xeon).", "PBEsol DFPT Raman tensors and χ⁽²⁾ with their ground state (40 atoms, 3×3×3 k-mesh, 4×4×4 k-mesh for the field's response in a reduced basis, spin-polarised): 26 min on 16 vCPUs (Intel Xeon).", "PBEsol single point (40 atoms, 3×3×3 k-mesh, spin-polarised): 73 s on 4 vCPUs (Intel Xeon).", "PBEsol single point (40 atoms, 5×5×5 k-mesh, spin-polarised): 80 s on 16 vCPUs (Intel Xeon).", "PBEsol single point with band energies, 2 runs (40 atoms, 5×5×5 k-mesh, spin-polarised): 90 s (bands at 9 k-points) and 1.7 min (bands at 16 k-points) on 16 vCPUs (Intel Xeon).", "Together these used 12 vCPU-hours."]}}